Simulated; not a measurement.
{"formula": "Ba2IrGa3", "space_group": "P6_3/mmc", "property": "electric field gradients and quadrupole couplings", "method": {"name": "r²SCAN", "program": "dft", "known_error": "These runs use's own PAW data, which differ from the ground state's."}, "notes": ["The gradients are for atoms at rest. Vzz is the tensor's principal value of largest size. A coupling is the size of eQVzz/h, for the isotope's tabulated quadrupole moment Q (Stone, IAEA, INDC(NDS)-0833, 2021).", "Spin–orbit coupling is left out, which can move the gradients at and beside Ir. In our tests it moved some heavy elements' by next to nothing, and Bi's in Bi₂Se₃ by over half."], "caution": "Some of these results are doubtful; see the notes after them.", "structure": {"cell": {"a": 6.235, "c": 8.667}, "sites": [["Ba", "4f", "1/3", "2/3", 0.0426], ["Ir", "2a", 0, 0, 0], ["Ga", "6h", 0.8597, 0.7194, 0.25]], "relaxed_in": "r²SCAN", "starting_structure": "a calculated one from the Alexandria database"}, "values": {"sites": {"Ba": {"Vzz_1e21_V_per_m2": 6.7, "asymmetry": 0.0, "isotope": "137Ba", "quadrupole_coupling_size_MHz": 38.2, "highest_NQR_line_MHz": 19.1}, "Ir": {"Vzz_1e21_V_per_m2": -15.2, "asymmetry": 0.0, "Vzz_axis": "along c", "isotope": "191Ir", "quadrupole_coupling_size_MHz": 299, "highest_NQR_line_MHz": 150}, "Ga": {"Vzz_1e21_V_per_m2": -10.2, "asymmetry": 0.64, "isotope": "69Ga", "quadrupole_coupling_size_MHz": 42.4, "highest_NQR_line_MHz": 22.6}}}, "ground_state": {"method": "r²SCAN", "program": "dft", "energy_above_hull_meV_per_atom": 60, "magnetic_order": "none"}, "notes_on_the_results": {"notes": ["By Löwdin's projections in the DFT code, Ir's d orbitals hold 8.05 electrons, and dxy + dx²−y² − (dxz + dyz)/2 − dz² is +0.16, with z along the axis of Vzz. These counts move charge from anions to cations, so they compare only between sites with like neighbours, and to about 0.03 electron. A positive imbalance makes Vzz more positive, but uneven p orbitals, which aren't counted, often outweigh it.", "The gradient at Ir is less sure than the known error says.", "At Ba and Ga, a coarser mesh of k-points may change the gradient by up to a quarter, or by 0.04 × 10²¹ V/m² where it is small."]}, "run_times": {"this_property": ["r²SCAN single point with electric field gradients (12 atoms, 800 k-points): 61 s on 4 vCPUs (Intel Xeon).", "r²SCAN single point with electric field gradients on a coarser k-mesh as a check (12 atoms, 384 k-points): 28 s on 4 vCPUs (Intel Xeon).", "r²SCAN single point (12 atoms, 384 k-points): 29 s on 4 vCPUs (AMD EPYC).", "Together these used 7.9 vCPU-minutes."]}}